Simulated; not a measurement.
{"film": "amorphous Ga–Zn oxide (Ga:Zn = 1:1)", "defect": "one H in an oxygen vacancy", "method": "Plane-wave PAW DFT in VASP 6.6.1, with the potentials In_d, Ga_d_GW, Zn, O and H, at 450 eV, in a periodic amorphous cell of about 72 metal atoms, made self-consistent at the one k-point (¼, ¼, ¼). Each run begins with a rough one in PBEsol, which in a charged cell gives a BRMIX warning, as it starts from neutral atoms. Every run is a single point at a structure that r²SCAN relaxed in our DFT code, in a cell that a learned potential had quenched. A defect's structure is a minimum from a search about one site. It needn't be the lowest there, nor its charge the stable one. The cell has one defect for about 100 O, and a uniform background cancels any charge. Its O are matched to the perfect film's by the least movement, which also names any vacant site, and a distance from the defect is from the nearest of that site and its H. r²SCAN and LAK are meta-GGAs, and HSE06 is a screened hybrid. A quadrupole coupling, as NMR sees it, is C_Q = eQV_zz/h, where V_zz is the largest principal value in size of the electric field gradient at the nucleus, with the atoms at rest and no spin. η is that tensor's asymmetry, from 0 to 1, and near 1 the sign of C_Q means little. Q is 2.85783 for ²H, −25.58 for ¹⁷O, 772 for ¹¹⁵In, 107 for ⁷¹Ga and 122 for ⁶⁷Zn, in mb (Pyykkö, Mol. Phys. 116, 1328, 2018), the last good to 8%. The cores are frozen, so their polarisation is left out. The atoms described are any H, any hydroxyl's O, the nearest metal to any H on metal and, where electrons are trapped, the nearby metal or pair of metals whose spheres gain most s electrons in r²SCAN. Beside an H, those must also match the metals that hold the electrons in our DFT code. If that leaves no O or no metal, the most changed one is added, which is that within 4 Å whose 1s level the defect moves most, up or down. In, Ga and Zn count as bonded to O within 2.65, 2.35 and 2.5 Å, and to H within 2.45, 2.2 and 2.25, and H to O within 1.3.", "film's_making": "The film is modelled by 8 cubic, periodic and stoichiometric cells of 162 atoms, with no surface and no hydrogen of their own. A learned potential cooled each from a melt, at 10 K/ps from 1,900 to 700 K, at no pressure. r²SCAN relaxed the cells to zero pressure, though a cube keeps a shear stress of about 1 GPa, and aged them: it put a vacancy (neutral, and +2) or a proton at each O, or a hydride beside each metal atom, relaxed, undid that and relaxed again, and kept any form that was over 0.04 eV lower with no O–O or metal–metal bond. A wider search can still find lower ones. A sputtered or ALD film isn't made so, and its structure may differ.", "known_errors": "Against PySCF's r²SCAN with all electrons in 11 small molecules, the gradients at In, Ga and Zn were on average 10 to 12% too small with the usual potentials, and 2 to 4% with semicore ones, which free the next s and p shells. With either they were about 4% too small at O, and 3% too large at H. In four cells of amorphous InGaZnO₄, semicore potentials raised In's by 10%, Ga's by 9% and Zn's by 4%. No value here is corrected for that. In five defects' cells with the usual potentials, a cutoff of 600 eV or four k-points moved an element's in r²SCAN by under 1% on average. No larger cell was tried, and no second code has repeated a film.", "lab_check": "Against seven measured couplings of Zn, Ga and O in crystalline oxides and hydroxides, r²SCAN's median miss was 20%, which misses our bar of 15%, LAK's 20% and HSE06's 18%. r²SCAN's were 20 to 26% too small at three Ga, 43% at the one Zn, and up to 17% too large at three O. With semicore potentials, which we tried afterwards, its median miss was 18%. We found none at In or H, or in a film.", "series": "Quadrupole couplings: single H atoms in oxygen vacancies in amorphous Ga–Zn oxide (Ga:Zn = 1:1)", "cell": {"name": "cell 1, site 110", "atoms_with_no_defect": "Ga36 Zn36 O90", "side_Å": 12.61, "film's_density_g/cm³": 5.17}, "charge": "−1", "hydrogen_is": "H on metal", "metals_about_the_vacant_site_in_the_perfect_film": "GaZn3", "atoms_within_4_Å_of_the_defect_or_described_below,_by_their_numbers_in_this_cell,_xyz_in_Å": "the vacant site: -1.92 0.35 -0.92; H 161: 0.00 0.00 0.00; Ga 12: -2.68 1.56 -1.36; Zn 57: -1.22 0.78 0.69; Zn 52: -0.54 -0.13 -1.84; Zn 40: -3.16 -1.00 -1.64; Zn 44: 1.37 0.79 1.84; O 75: -1.28 2.75 -0.59; O 123: 1.37 0.21 -2.10; Zn 58: 0.07 -2.35 1.23; O 153: 0.61 -0.84 2.47; O 80: -0.11 2.09 1.79; O 73: -4.25 1.85 -0.48; O 142: 1.55 -2.48 -0.02; O 94: -1.80 -2.25 0.68; O 149: -0.54 -2.08 -2.08; O 136: -4.33 -1.18 -0.01; Zn 62: 2.21 -1.38 -1.55; O 97: -2.49 0.26 2.09; O 155: -0.98 0.21 -3.82; O 92: -2.73 2.62 -2.90; Zn 68: 1.88 1.97 -1.76; O 127: -3.94 -0.46 -3.38; Ga 16: -3.23 -1.41 1.54; Ga 10: -5.27 0.40 -0.35; O 101: 3.10 1.15 1.00; Ga 1: 0.04 3.46 0.54; Ga 28: -1.46 -3.26 -0.96; Zn 55: -1.05 -0.50 3.48; O 119: -3.19 -3.02 -1.67; Zn 51: -1.09 3.64 -2.40; Ga 32: -2.51 -0.55 -4.51; O 121: 1.63 3.45 -0.49", "about_this_form": ["Its H is bonded as at charge +1, and metals nearby trap the two further electrons. Except in Ga-rich films with no In, such forms nearly always lie over their site's form at +1 in HSE06, even with the Fermi level at the conduction edge."], "nuclei": [{"nucleus": "²H of atom 161", "is": "an H on metal", "neighbours_(and_how_many_O_each_metal_has)": "Zn at 1.60 Å (3 O), Zn at 1.92 Å (3 O); nearest O at 2.51 and 2.68 Å", "C_Q_MHz": {"r²SCAN": 0.049, "LAK": 0.051, "HSE06": 0.05}, "η": {"r²SCAN": 0.49, "LAK": 0.49, "HSE06": 0.53}}, {"nucleus": "¹⁷O of atom 97", "is": "the most changed O within 4 Å", "neighbours_(and_how_many_O_each_metal_has)": "Ga at 1.91 Å (4 O), Zn at 1.96 Å (3 O), Zn at 2.07 Å (4 O), Zn at 2.14 Å (4 O)", "from_the_defect_Å": 3.06, "in_the_perfect_film": "Ga at 1.89 Å (4 O), Zn at 1.97 Å (4 O), Zn at 2.00 Å (4 O), Zn at 2.13 Å (4 O)", "moved_from_there_Å": 0.22, "in_the_perfect_film_in_r²SCAN": {"C_Q_MHz": -2.43, "η": 0.84}, "C_Q_MHz": {"r²SCAN": 1.74, "LAK": 1.63, "HSE06": 1.81}, "η": {"r²SCAN": 0.36, "LAK": 0.35, "HSE06": 0.36}}, {"nucleus": "⁶⁷Zn of atom 57", "is": "the nearest metal to an H on metal", "neighbours": "O at 1.96, 2.04 and 2.35 Å; H at 1.60 Å; nearest metal Ga at 2.64 Å", "from_the_defect_Å": 1.6, "in_the_perfect_film": "O at 1.94, 1.97, 2.01 and 2.03 Å; nearest metal Zn at 2.79 Å", "moved_from_there_Å": 0.31, "in_the_perfect_film_in_r²SCAN": {"C_Q_MHz": -17.2, "η": 0.9}, "C_Q_MHz": {"r²SCAN": -27.3, "LAK": -27.9, "HSE06": -28.5}, "η": {"r²SCAN": 0.71, "LAK": 0.71, "HSE06": 0.68}}, {"nucleus": "⁷¹Ga of atom 12", "is": "a metal with a share of the trapped electrons", "neighbours": "O at 1.82, 1.87 and 1.99 Å; nearest metal Zn at 2.62 Å", "from_the_defect_Å": 1.5, "in_the_perfect_film": "O at 1.78, 1.85, 1.85 and 1.89 Å; nearest metal Zn at 2.76 Å", "moved_from_there_Å": 0.54, "s_electrons_gained_in_r²SCAN": 0.09, "in_the_perfect_film_in_r²SCAN": {"C_Q_MHz": -20.7, "η": 0.78}, "C_Q_MHz": {"r²SCAN": 25.8, "LAK": 26.3, "HSE06": 27.1}, "η": {"r²SCAN": 0.29, "LAK": 0.34, "HSE06": 0.32}}, {"nucleus": "⁶⁷Zn of atom 40", "is": "a metal with a share of the trapped electrons", "neighbours": "O at 1.99, 2.02 and 2.02 Å; nearest metal Ga at 2.62 Å", "from_the_defect_Å": 1.97, "in_the_perfect_film": "O at 1.96, 1.98, 2.00 and 2.05 Å; nearest metal Ga at 2.84 Å", "moved_from_there_Å": 0.13, "s_electrons_gained_in_r²SCAN": 0.06, "in_the_perfect_film_in_r²SCAN": {"C_Q_MHz": 20.6, "η": 0.24}, "C_Q_MHz": {"r²SCAN": 20.4, "LAK": 21.0, "HSE06": 20.9}, "η": {"r²SCAN": 0.48, "LAK": 0.46, "HSE06": 0.48}}], "other_atoms_within_4_Å": {"columns": "the atom (and its neighbours), its distance from the defect in Å, C_Q in MHz in the perfect film in r²SCAN, the same here in r²SCAN, LAK and HSE06, and η here in r²SCAN", "rows": ["Zn 52 (3 O and 1 H, was 4 O) 1.73 -18.8 -11.0 -11.1 -11.6 0.63", "Zn 44 (4 O) 2.42 -24.9 20.2 20.7 20.8 0.71", "O 75 (Ga2Zn2, was Ga2Zn) 2.50 -5.05 4.94 4.56 5.14 0.88", "O 123 (Zn3) 2.51 4.13 4.12 3.82 4.24 0.57", "Zn 58 (5 O) 2.65 -9.8 14.8 15.2 15.2 0.50", "O 153 (GaZn3, was Zn4) 2.68 -1.43 1.69 1.65 1.75 0.08", "O 80 (GaZn3) 2.75 1.84 2.16 2.07 2.23 0.55", "O 73 (Ga2) 2.80 -4.97 4.18 3.92 4.39 0.96", "O 142 (GaZn3) 2.92 1.94 2.20 2.15 2.24 0.34", "O 94 (Ga2Zn) 2.96 -4.95 4.86 4.57 5.01 0.92", "O 149 (Ga2Zn) 2.99 4.02 4.22 3.99 4.36 0.56", "O 136 (Ga2Zn2) 3.00 -2.96 -2.77 -2.61 -2.94 0.49", "Zn 62 (4 O) 3.03 -20.6 -22.9 -23.3 -24.0 0.94", "O 155 (Ga2Zn) 3.06 5.28 5.18 4.77 5.36 0.86", "O 92 (Ga2Zn) 3.12 5.71 6.11 5.75 6.27 0.68", "Zn 68 (4 O) 3.24 -23.8 -31.3 -31.7 -32.7 0.79", "O 127 (Ga2Zn) 3.29 5.59 5.41 5.06 5.58 0.57", "Ga 16 (4 O) 3.29 -22.6 -24.8 -25.0 -26.1 0.33", "Ga 10 (4 O) 3.40 -15.4 -18.3 -18.1 -19.3 0.53", "O 101 (GaZn3) 3.46 -3.10 -3.04 -2.89 -3.15 0.79", "Ga 1 (4 O) 3.50 7.3 13.3 13.4 13.7 0.50", "Ga 28 (5 O) 3.65 -25.9 -25.5 -25.7 -26.6 0.71", "Zn 55 (4 O) 3.67 25.4 -20.7 -20.9 -21.3 0.95", "O 119 (GaZn3) 3.68 1.67 1.70 1.71 1.69 0.84", "Zn 51 (5 O) 3.70 -14.8 -18.0 -18.5 -18.6 0.32", "Ga 32 (4 O) 3.75 -23.0 20.8 21.0 -21.7 1.00", "O 121 (GaZn3) 3.85 -3.35 -3.11 -3.05 -3.20 0.50"]}, "run_times": ["r²SCAN ground state, with core levels and field gradients, in VASP, 2 runs (162 atoms): 470 to 800 s each on 16 vCPUs (AMD EPYC, Intel Xeon).", "LAK ground state, with core levels and field gradients, in VASP (162 atoms): 583 s on 16 vCPUs (AMD EPYC).", "HSE06 ground state, with core levels and field gradients, in VASP (162 atoms): 3,619 s on 16 vCPUs (AMD EPYC)."]}